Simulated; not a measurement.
{"reaction": "[Ga(C₃H₂O₄)₂(H₂O)₂]⁻ + C₃H₂O₄²⁻ ⇌ [Ga(C₃H₂O₄)₃]³⁻ + 2 H₂O", "what": "Binding of C₃H₂O₄²⁻, to give Ga(III) with 3 × malonate, at a net charge of −3", "ligand": {"name": "malonate", "as_a_neutral_molecule": "C₃H₄O₄", "SMILES_without_its_movable_protons,_and_with_its_donors_numbered": "[O-:1]C(=[O:2])CC([O-:3])=[O:4]"}, "about": "An equilibrium in water at 25 °C and infinite dilution, of the sort that decides what wet etches, cleans and polishes dissolve and keep in solution. A complex here has one central atom, and is given in its lowest form found, with whatever number of bound waters that has. Ions and ligands are crossed to fill series, so many of these species would really precipitate, polymerise or react further, or form too slowly to be seen, and none of that is considered.", "series": ["Binding of C₃H₂O₄²⁻, to give M(III) with 3 × malonate, at a net charge of −3", "Binding of L, with a charge of −2, to give Ga(III) with 3 × L, at a net charge of −3", "Binding of C₃H₂O₄²⁻, to give Ga(III) with n × malonate, at a net charge of +3 − 2n"], "method": {"solvent": "There are two models of the water, both inside a continuum. The fuller one gives each solute 12 explicit outer waters, beyond any that are bound to its centre. The other has no outer waters. The continuum has no hydrogen bonds, and hydrates small or highly charged ions too weakly, so without outer waters a reaction that neutralises charge is often too favourable by many powers of ten.", "structures": "The learned potential OrbMol-v2, with a cheap continuum and corrections from DFT, searched the number of bound waters, the donors, the protons' places, the shape and the conformation. The lowest forms were then relaxed in B3LYP-D4 by PySCF, in C-PCM water with SMD's radii, with def2-SVP on H to F, def2-TZVP on heavier atoms (less the main groups' f functions), and diffuse functions on N, chalcogens and halogens. They were ranked by their free energy in ωB97M-V, the main method, less 8 kJ/mol for each bound water, which is our estimate of its gain from outer waters. The lowest was given outer waters, as were any close second and any likely form with one or two more bound waters, which may last only among outer ones. The lowest of those was then taken, by that method and the potential's vibrations, or by DFT's own where those were in doubt. It's used in every method. The model with no outer waters uses the form from which that cluster was begun, which needn't be its own lowest. Except under its clusters, a species is described below as it is with no outer waters.", "outer_waters": "The learned potential searched about 250 arrangements of the outer waters on that form, and B3LYP-D4 relaxed the whole of the likeliest cluster in which the solute keeps its protons and ligands. Its vibrations are from one-sided differences of DFT's forces, less the potential's estimate of their anharmonic error. A solute X has the chemical potential of X(H₂O)₁₂, less that of (H₂O)₁₂ at a twelfth of the liquid's concentration. One minimum so stands for the liquid's many arrangements. Bound waters may come off as it relaxes, which leaves more than 12 outer ones, and those further ones are subtracted at water's own chemical potential. The solute's conformation isn't searched again among the waters, so it may keep an inner hydrogen bond that they would really open. A free ligand, or an ion with only water's ligands, usually has the mean of two or three independent searches. Any CCSD(T) value with outer waters is ωB97M-V's, plus what CCSD(T) changes in the reaction without them, in which each proton is for this counted as H₃O⁺ less H₂O. There is none if a species has another form among the waters.", "free_energies": "All methods share the terms for nuclear motion: a rigid rotor with B3LYP-D4's unscaled harmonic vibrations, from differences of its forces, with Grimme's free-rotor entropy for modes under about 100 cm⁻¹. Small imaginary wavenumbers, which waters' nearly free turns often give, count as real. The terms include the spin's multiplicity and the symmetry number, which for a complex and its clusters is that of its donors on the nearest ideal polyhedron, halved if it's chiral and its ligand isn't. A linear complex has the whole molecule's, if that is larger. Other forms, conformers and orbital degeneracy aren't counted. Solutes are at 1 mol/L, and water is the pure liquid.", "energies": "Final energies are single points by PySCF, in the def2-TZVPD basis with density fitting, in SMD's continuum of water at 25 °C, with SMD18's radii for Br and I and at least 2 Å for each metal. Elements past Kr have def2's scalar-relativistic core potentials, and there is no other relativity, no spin–orbit coupling and no counterpoise correction. The second continuum is C-PCM, with 1.2 times the van der Waals radii (1.32 Å for H, and at least 2.4 Å for metals) and no surface tensions. The values in a vacuum are on the same structures. There most ions with two or more negative charges don't bind their last electrons, which only the basis holds in.", "water": "With outer waters, a water molecule's chemical potential is the step from (H₂O)₁₂ to (H₂O)₁₃, by the means of about 16 searches of each. Without them, it's that of one molecule in the continuum, at 55.34 mol/L.", "properties": "Charges, spins and Wiberg's bond orders are of ωB97M-V's orbitals in SMD, in intrinsic atomic orbitals that are built on the free atoms' Hartree–Fock orbitals. The frontier levels are that calculation's too, where the lowest empty one is often a diffuse state, and the dipole is about the centre of mass.", "tests": "Of 464 species that were searched again with twice the starts, 13 came out over 14 kJ/mol lower with outer waters, which is 2.5 powers of ten in a constant, and 13 as much higher. The largest fall was 25 kJ/mol. Of 925 searches of outer waters on ions that had several, 1 ended over 25 kJ/mol above their middle one, or the lower of two. Such a stray is left out, but wouldn't be noticed in a complex with a ligand, which nearly always has only one. In 189 reactions with no outer waters, ωB97M-V/def2-QZVPPD was 2.9 kJ/mol from the main method on average (4.2% of their free energies' mean size). In 189 reactions with no outer waters, ωB97M-V by Psi4 was 0.9 kJ/mol from the main method on average (1.3% of their free energies' mean size).", "runs": "The runs below include those on rival forms, whose warnings needn't apply to the forms that are used."}, "results": [{"model": "with 12 outer waters", "equation": "[Ga(C₃H₂O₄)₂(H₂O)₂]⁻ + C₃H₂O₄²⁻ ⇌ [Ga(C₃H₂O₄)₃]³⁻ + 2 H₂O", "known_error": "Against 553 binding constants that were measured, or follow from measured constants, ωB97M-V's values with 12 outer waters were 2.5 powers of ten off on average (50% of their mean size), with a mean error of +1.8. The other methods' average misses were: PBE0-D3(BJ) 3.3, r²SCAN-D4 2.9, CCSD(T) 2.5 (on 131). Between like-charged cases that differ only in the ion or the ligand, the 2741 changes were off by 67% of their measured mean size, and 92% of the 1754 of a power of ten or more had the right sign. Within one oxidation state, the 2708 changes were off by 67% of their measured mean size, and 92% of the 1736 of a power of ten or more had the right sign. The check of ωB97M-V, whose marks were 2 powers of ten, 50% and 85%, was missed. For the 172 with a ligand that we class, like this one, as binding by two donors, the mean error was +2.3, with a standard deviation of 1.8. For the 3 with this case's charges, the mean error was +1.6. For the 7 with this ion, the mean error was +3.3, with a standard deviation of 3.2. For the 6 with this ligand, the mean error was +1.2, with a standard deviation of 2.1.", "scatter": "Independent searches of one solute's outer waters scatter by about 6 kJ/mol, which here is a standard deviation of about 1.5 in the value.", "log₁₀ K of binding": {"ωB97M-V": -1.6, "PBE0-D3(BJ)": -1.3, "r²SCAN-D4": -3.3}, "agreement": "The 3 methods agree in sign, and span 2.0, or 125% of ωB97M-V's value. They share the structures and the model of the water, whose errors aren't in that spread."}, {"model": "with no outer waters", "equation": "[Ga(C₃H₂O₄)₂(H₂O)₂]⁻ + C₃H₂O₄²⁻ ⇌ [Ga(C₃H₂O₄)₃]³⁻ + 2 H₂O", "known_error": "Against 553 binding constants that were measured, or follow from measured constants, ωB97M-V's values with no outer waters were 9.3 powers of ten off on average (185% of their mean size), with a mean error of +9.3. The other methods' average misses were: PBE0-D3(BJ) 10.0, r²SCAN-D4 10.1, LC-ωPBE-D3(BJ) 10.4, CCSD(T) 9.1 (on 188). Between like-charged cases that differ only in the ion or the ligand, the 2741 changes were off by 121% of their measured mean size, and 93% of the 1754 of a power of ten or more had the right sign. Within one oxidation state, the 2708 changes were off by 120% of their measured mean size, and 93% of the 1736 of a power of ten or more had the right sign. The check of ωB97M-V, whose marks were 2 powers of ten, 50% and 85%, was missed. For the 172 with a ligand that we class, like this one, as binding by two donors, the mean error was +9.8, with a standard deviation of 4.6. For the 3 with this case's charges, the mean error was +9.1. For the 7 with this ion, the mean error was +16.2, with a standard deviation of 8.6. For the 6 with this ligand, the mean error was +11.8, with a standard deviation of 3.9.", "log₁₀ K of binding": {"ωB97M-V": 12.5, "PBE0-D3(BJ)": 12.1, "r²SCAN-D4": 12.4, "LC-ωPBE-D3(BJ)": 12.6}, "agreement": "The 4 methods agree in sign, and span 0.5, or 4% of ωB97M-V's value. They share the structures and the model of the water, whose errors aren't in that spread.", "in_another_continuum": {"ωB97M-V in C-PCM": 17.1}}], "free_energy's_parts_kJ_per_mol": {"ωB97M-V energy in a vacuum": 98.2, "ωB97M-V SMD solvation": -170.8, "B3LYP-D4 nuclear motion, with spin and symmetry": 1.2, "total with no outer waters": -71.4, "ωB97M-V change to the model with outer waters": 80.2, "total with 12 outer waters": 8.8}, "species": [{"species": "[Ga(C₃H₂O₄)₂(H₂O)₂]⁻", "spin": "singlet", "coordination_number": 6, "shape": "octahedral", "opposite_each_other": ["H₂O and carboxyl O of C₃H₂O₄", "H₂O and carboxyl O of C₃H₂O₄", "carboxyl O of C₃H₂O₄ and carboxyl O of C₃H₂O₄"], "bonds_to_the_centre": [{"donor": "carboxyl O of C₃H₂O₄", "B3LYP-D4_lengths_Å": [1.941, 1.941, 1.953, 1.953], "ωB97M-V_bond_orders": [0.47, 0.47, 0.45, 0.45]}, {"donor": "H₂O", "B3LYP-D4_lengths_Å": [2.09, 2.091], "ωB97M-V_bond_orders": [0.33, 0.33]}], "ωB97M-V_charges_e": {"Ga": 1.28, "C₃H₂O₄, on average": -1.35, "H₂O, on average": 0.21}, "most_positive_proton": {"on": "O", "ωB97M-V_charge_e": 0.442, "B3LYP-D4_bond_length_Å": 0.972}, "ωB97M-V_levels_eV": {"highest filled": -9.98, "lowest empty": 0.63}, "ωB97M-V_dipole_D": 15.39, "ωB97M-V_SMD_solvation_energy_kJ_per_mol": -374.4, "B3LYP-D4_zero_point_energy_kJ_per_mol": 419.3, "symmetry_number": 1.0, "searched": {"relaxations by the learned potential": 308, "constitutions ranked by DFT": 32, "forms that DFT began to relax": 9}, "other_forms": [{"form": "[Ga(C₃H₂O₄)₂(H₂O)]⁻", "spin": "singlet", "shape": "trigonal bipyramidal", "donors": {"carboxyl O of C₃H₂O₄": 4, "H₂O": 1}, "free_energy_above_it_with_no_outer_waters_kJ_per_mol": {"ωB97M-V": 15.9, "PBE0-D3(BJ)": 9.6, "r²SCAN-D4": 17.5, "LC-ωPBE-D3(BJ)": 9.6}}, {"form": "[Ga(C₃H₂O₄)(C₃H₃O₄)(OH)(H₂O)₂]⁻", "spin": "singlet", "shape": "octahedral", "donors": {"carboxyl O of C₃H₂O₄": 2, "carboxyl O of C₃H₃O₄": 1, "H₂O": 2, "OH": 1}, "the_ligands'_movable_protons_are_on": {"carboxyl O": 1}, "free_energy_above_it_with_no_outer_waters_kJ_per_mol": {"ωB97M-V": 33.1, "PBE0-D3(BJ)": 29.5, "r²SCAN-D4": 26.1, "LC-ωPBE-D3(BJ)": 34.5}}], "its_clusters_with_outer_waters": [{"hydrogen_bonds_given_to_the_outer_waters": 4, "hydrogen_bonds_taken_from_them": 8, "ωB97M-V_charge_on_them_e": -0.08, "B3LYP-D4_bonds_to_the_centre_Å": {"carboxyl O of C₃H₂O₄": [1.944, 1.958, 1.985, 1.999], "H₂O": [2.005, 2.013]}, "ωB97M-V_chemical_potential_less_that_with_no_outer_waters_kJ_per_mol": -49.5}]}, {"species": "C₃H₂O₄²⁻", "spin": "singlet", "ωB97M-V_most_negative_donor's_charge_e": -0.79, "ωB97M-V_levels_eV": {"highest filled": -9.178, "lowest empty": 1.145}, "ωB97M-V_dipole_D": 4.65, "ωB97M-V_SMD_solvation_energy_kJ_per_mol": -908.0, "B3LYP-D4_zero_point_energy_kJ_per_mol": 134.9, "symmetry_number": 1, "searched": {"relaxations by the learned potential": 176, "constitutions ranked by DFT": 1, "forms that DFT began to relax": 2}, "its_clusters_with_outer_waters": [{"hydrogen_bonds_given_to_the_outer_waters": 0, "hydrogen_bonds_taken_from_them": 9, "ωB97M-V_charge_on_them_e": -0.65, "ωB97M-V_chemical_potential_less_that_with_no_outer_waters_kJ_per_mol": -29.5}, {"hydrogen_bonds_given_to_the_outer_waters": 0, "hydrogen_bonds_taken_from_them": 9, "ωB97M-V_charge_on_them_e": -0.65, "ωB97M-V_chemical_potential_less_that_with_no_outer_waters_kJ_per_mol": -34.2}, {"hydrogen_bonds_given_to_the_outer_waters": 0, "hydrogen_bonds_taken_from_them": 9, "ωB97M-V_charge_on_them_e": -0.63, "ωB97M-V_chemical_potential_less_that_with_no_outer_waters_kJ_per_mol": -34.3}]}, {"species": "[Ga(C₃H₂O₄)₃]³⁻", "spin": "singlet", "coordination_number": 6, "shape": "octahedral", "bonds_to_the_centre": [{"donor": "carboxyl O of C₃H₂O₄", "B3LYP-D4_lengths_Å": [1.982, 1.983, 1.986, 1.986, 1.987, 1.987], "ωB97M-V_bond_orders": [0.42, 0.42, 0.42, 0.42, 0.42, 0.42]}], "ωB97M-V_charges_e": {"Ga": 1.22, "C₃H₂O₄, on average": -1.41}, "ωB97M-V_levels_eV": {"highest filled": -9.764, "lowest empty": 0.882}, "ωB97M-V_dipole_D": 4.54, "ωB97M-V_SMD_solvation_energy_kJ_per_mol": -1391.5, "B3LYP-D4_zero_point_energy_kJ_per_mol": 431.4, "symmetry_number": 3.0, "searched": {"relaxations by the learned potential": 396, "constitutions ranked by DFT": 32, "forms that DFT began to relax": 7}, "B3LYP-D4_harmonic_wavenumbers_cm⁻¹": "35 36 37 43 49 62 90 98 100 122 156 174 190 204 211 214 220 233 265 274 307 341 343 344 419 427 430 442 446 446 561 563 566 652 652 653 727 728 731 818 820 821 950 952 962 971 972 972 979 980 983 1170 1171 1174 1294 1295 1298 1344 1345 1360 1390 1393 1394 1417 1422 1451 1613 1614 1618 1633 1637 1659 3056 3057 3058 3161 3161 3162", "B3LYP-D4_atoms_Å": "Ga 0.000 0.000 0.000; O 1.727 0.454 -0.871; C 2.463 1.486 -0.641; O 3.547 1.669 -1.215; C 1.993 2.494 0.402; C 0.517 2.877 0.361; O -0.357 1.937 0.257; O 0.199 4.072 0.458; H 2.168 2.026 1.386; H 2.610 3.397 0.343; O 0.755 -0.098 1.836; C 1.680 -0.892 2.250; O 2.104 -0.868 3.416; C 2.295 -1.870 1.255; C 1.320 -2.610 0.345; O 0.392 -1.933 -0.238; O 1.462 -3.830 0.169; H 2.947 -1.272 0.595; H 2.922 -2.592 1.788; O -0.813 -0.016 -1.808; C -2.046 0.186 -2.120; O -2.457 0.110 -3.289; C -3.021 0.573 -1.014; C -2.930 -0.220 0.285; O -3.974 -0.598 0.837; O -1.764 -0.444 0.786; H -2.793 1.622 -0.753; H -4.046 0.535 -1.397", "its_clusters_with_outer_waters": [{"hydrogen_bonds_given_to_the_outer_waters": 0, "hydrogen_bonds_taken_from_them": 11, "ωB97M-V_charge_on_them_e": -0.71, "B3LYP-D4_bonds_to_the_centre_Å": {"carboxyl O of C₃H₂O₄": [1.975, 1.978, 1.979, 1.981, 1.985, 1.986]}, "ωB97M-V_chemical_potential_less_that_with_no_outer_waters_kJ_per_mol": -20.0}], "the_first_cluster's_B3LYP-D4_atoms_Å": "Ga 0.000 0.000 0.000; O 1.627 0.275 -1.093; C 2.438 1.268 -1.031; O 3.453 1.334 -1.745; C 2.165 2.381 -0.026; C 0.720 2.837 0.088; O -0.211 1.961 0.147; O 0.473 4.059 0.150; H 2.445 1.981 0.964; H 2.810 3.238 -0.237; O 0.969 -0.013 1.728; C 1.851 -0.863 2.125; O 2.352 -0.820 3.259; C 2.317 -1.931 1.146; C 1.240 -2.628 0.331; O 0.248 -1.956 -0.116; O 1.367 -3.846 0.082; H 2.970 -1.424 0.415; H 2.922 -2.676 1.673; O -1.043 -0.097 -1.686; C -2.276 0.243 -1.852; O -2.854 0.151 -2.947; C -3.039 0.812 -0.665; C -2.870 0.079 0.658; O -3.875 -0.139 1.354; O -1.682 -0.262 1.021; H -2.655 1.834 -0.506; H -4.103 0.882 -0.913; O 5.137 3.512 -1.773; H 4.532 2.732 -1.748; H 5.927 3.193 -2.232; O -0.055 1.938 3.500; H -0.058 1.297 4.241; H 0.304 1.389 2.773; O -4.101 -1.571 3.672; H -4.611 -2.363 3.447; H -4.034 -1.061 2.826; O 3.453 -5.395 0.998; H 2.709 -4.833 0.674; H 3.292 -6.265 0.602; O -1.750 -1.168 -5.104; H -0.950 -1.538 -4.661; H -2.170 -0.657 -4.372; O 2.417 6.007 -0.069; H 1.728 5.307 0.018; H 1.991 6.811 0.262; O 0.329 -1.893 -3.447; H 0.230 -2.786 -3.043; H -0.086 -1.280 -2.806; O 0.057 -4.413 -2.275; H 0.509 -4.283 -1.405; H 0.581 -5.090 -2.731; O 0.248 -0.399 5.118; H -0.388 -0.908 4.557; H 1.083 -0.480 4.609; O -3.393 -3.221 -5.862; H -3.674 -3.004 -6.763; H -2.803 -2.470 -5.596; O -1.343 -1.808 3.353; H -2.290 -1.862 3.609; H -1.374 -1.266 2.534; O -2.229 4.660 0.233; H -2.271 5.618 0.369; H -1.265 4.452 0.219"}], "run_times": ["a search by a learned potential (OrbMol-v2, with a cheap continuum), with single points and forces by B3LYP-D4 in C-PCM water in PySCF, 2 runs (31 to 37 atoms): 1,422 to 2,541 s each on 16 vCPUs (AMD EPYC, Intel Xeon).", "relaxation of the likeliest forms by B3LYP-D4 in C-PCM water, in PySCF, 2 runs (31 atoms): 679 to 997 s each on 16 vCPUs (AMD EPYC).", "a search by a learned potential (OrbMol-v2, with a cheap continuum), with single points by B3LYP-D4 in C-PCM water in PySCF, 2 runs (3 to 9 atoms): 18 to 68 s each on 8 vCPUs (AMD EPYC).", "relaxation of the likeliest forms by B3LYP-D4 in C-PCM water, in PySCF, 2 runs (3 to 9 atoms): 17 to 71 s each on 4 vCPUs (AMD EPYC).", "vibrations by B3LYP-D4 in C-PCM water, in PySCF, 2 runs (3 to 9 atoms): 5 to 139 s each on 4 vCPUs (AMD EPYC).", "def2-TZVPD single points in PySCF, in four functionals in SMD water, and in ωB97M-V also in C-PCM and a vacuum, 3 runs (3 to 9 atoms): 11 to 154 s each on 4 vCPUs (AMD EPYC).", "def2-TZVPD single points in PySCF, in four functionals in SMD water, and in ωB97M-V also in C-PCM and a vacuum, 4 runs (22 to 28 atoms): 588 to 1,266 s each on 8 vCPUs (AMD EPYC).", "vibrations by B3LYP-D4 in C-PCM water, in PySCF, 3 runs (22 to 28 atoms): 860 to 1,902 s each on 16 vCPUs (AMD EPYC).", "a search of outer waters by a learned potential (OrbMol-v2, with a cheap continuum), 5 runs (45 to 64 atoms): 874 to 1,570 s each on 32 vCPUs (AMD EPYC, Intel Xeon).", "relaxation with outer waters by B3LYP-D4 in C-PCM water, in PySCF, 2 runs (61 to 64 atoms): 1,456 to 1,764 s each on 32 vCPUs (AMD EPYC, Intel Xeon).", "vibrations with outer waters by B3LYP-D4 in C-PCM water, in PySCF, 12 runs (45 to 64 atoms): 1,426 to 6,549 s each on 32 vCPUs (AMD EPYC, Intel Xeon).", "def2-TZVPD single points in PySCF, in three functionals in SMD water (61 atoms): 1,291 s on 32 vCPUs (AMD EPYC).", "relaxation with outer waters by B3LYP-D4 in C-PCM water, in PySCF, 3 runs (45 atoms): 764 to 1,092 s each on 16 vCPUs (AMD EPYC, Intel Xeon).", "def2-TZVPD single points in PySCF, in three functionals in SMD water, 3 runs (45 atoms): 601 to 664 s each on 16 vCPUs (AMD EPYC).", "def2-TZVPD single points in PySCF, in four functionals in SMD water, and in ωB97M-V also in C-PCM and a vacuum, 2 runs (28 atoms): 954 to 1,067 s each on 16 vCPUs (AMD EPYC, Intel Xeon).", "vibrations by B3LYP-D4 in C-PCM water, in PySCF (28 atoms): 897 s on 32 vCPUs (AMD EPYC).", "def2-TZVPD single points in PySCF, in three functionals in SMD water (64 atoms): 1,129 s on 60 vCPUs (Intel Xeon)."]}